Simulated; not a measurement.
{"reaction": "[RuO₄(OH)]⁻ + H⁺ + e⁻ ⇌ [RuO₄]⁻ + H₂O", "what": "Reduction of Ru(VIII) with only water's ligands, at a net charge of −1, to Ru(VII), with a proton for each electron", "about": "An equilibrium in water at 25 °C and infinite dilution, of the sort that decides what wet etches, cleans and polishes dissolve and keep in solution. A complex here has one central atom, and is given in its lowest form found, with whatever number of bound waters that has. Ions and ligands are crossed to fill series, so many of these species would really precipitate, polymerise or react further, or form too slowly to be seen, and none of that is considered.", "series": ["Reduction of M(VIII) with only water's ligands, at a net charge of −1, to M(VII), with a proton for each electron", "Reduction of Ru(VIII) with only water's ligands, at a net charge of q, to Ru(VII), with a proton for each electron"], "method": {"solvent": "There are two models of the water, both inside a continuum. The fuller one gives each solute 12 explicit outer waters, beyond any that are bound to its centre. The other has no outer waters. The continuum has no hydrogen bonds, and hydrates small or highly charged ions too weakly, so without outer waters a reaction that neutralises charge is often too favourable by many powers of ten.", "structures": "The learned potential OrbMol-v2, with a cheap continuum and corrections from DFT, searched the number of bound waters, the donors, the protons' places, the shape and the conformation. The lowest forms were then relaxed in B3LYP-D4 by PySCF, in C-PCM water with SMD's radii, with def2-SVP on H to F, def2-TZVP on heavier atoms (less the main groups' f functions), and diffuse functions on N, chalcogens and halogens. They were ranked by their free energy in ωB97M-V, the main method, less 8 kJ/mol for each bound water, which is our estimate of its gain from outer waters. The lowest was given outer waters, as were any close second and any likely form with one or two more bound waters, which may last only among outer ones. The lowest of those was then taken, by that method and the potential's vibrations, or by DFT's own where those were in doubt. It's used in every method. The model with no outer waters uses the form from which that cluster was begun, which needn't be its own lowest. Except under its clusters, a species is described below as it is with no outer waters.", "outer_waters": "The learned potential searched about 250 arrangements of the outer waters on that form, and B3LYP-D4 relaxed the whole of the likeliest cluster in which the solute keeps its protons and ligands. Its vibrations are from one-sided differences of DFT's forces, less the potential's estimate of their anharmonic error. A solute X has the chemical potential of X(H₂O)₁₂, less that of (H₂O)₁₂ at a twelfth of the liquid's concentration. One minimum so stands for the liquid's many arrangements. Bound waters may come off as it relaxes, which leaves more than 12 outer ones, and those further ones are subtracted at water's own chemical potential. The solute's conformation isn't searched again among the waters, so it may keep an inner hydrogen bond that they would really open. A free ligand, or an ion with only water's ligands, usually has the mean of two or three independent searches. Any CCSD(T) value with outer waters is ωB97M-V's, plus what CCSD(T) changes in the reaction without them, in which each proton is for this counted as H₃O⁺ less H₂O. There is none if a species has another form among the waters.", "free_energies": "All methods share the terms for nuclear motion: a rigid rotor with B3LYP-D4's unscaled harmonic vibrations, from differences of its forces, with Grimme's free-rotor entropy for modes under about 100 cm⁻¹. Small imaginary wavenumbers, which waters' nearly free turns often give, count as real. The terms include the spin's multiplicity and the symmetry number, which for a complex and its clusters is that of its donors on the nearest ideal polyhedron, halved if it's chiral and its ligand isn't. A linear complex has the whole molecule's, if that is larger. Other forms, conformers and orbital degeneracy aren't counted. Solutes are at 1 mol/L, and water is the pure liquid.", "stand_ins": "So it searched again, with a closed-shell element standing in for the centre, for the forms and outer waters of [RuO₄(OH)]⁻, and for the forms and outer waters of [RuO₄]⁻. DFT relaxed both results with the real element, and the second was taken if it was clearly lower or a new form.", "energies": "Final energies are single points by PySCF, in the def2-TZVPD basis with density fitting, in SMD's continuum of water at 25 °C, with SMD18's radii for Br and I and at least 2 Å for each metal. Elements past Kr have def2's scalar-relativistic core potentials, and there is no other relativity, no spin–orbit coupling and no counterpoise correction. The second continuum is C-PCM, with 1.2 times the van der Waals radii (1.32 Å for H, and at least 2.4 Å for metals) and no surface tensions. The values in a vacuum are on the same structures. There most ions with two or more negative charges don't bind their last electrons, which only the basis holds in. Open shells are unrestricted. Several fillings of the centre's open shell were tried where its levels lie close.", "water": "With outer waters, a water molecule's chemical potential is the step from (H₂O)₁₂ to (H₂O)₁₃, by the means of about 16 searches of each. Without them, it's that of one molecule in the continuum, at 55.34 mol/L.", "electrons": "The electron is at the standard hydrogen electrode, with H₂ gas at 1 bar calculated in the same method.", "properties": "Charges, spins and Wiberg's bond orders are of ωB97M-V's orbitals in SMD, in intrinsic atomic orbitals that are built on the free atoms' Hartree–Fock orbitals. The frontier levels are that calculation's too, where the lowest empty one is often a diffuse state, and the dipole is about the centre of mass.", "tests": "Of 464 species that were searched again with twice the starts, 13 came out over 14 kJ/mol lower with outer waters, which is 2.5 powers of ten in a constant, and 13 as much higher. The largest fall was 25 kJ/mol. Of 925 searches of outer waters on ions that had several, 1 ended over 25 kJ/mol above their middle one, or the lower of two. Such a stray is left out, but wouldn't be noticed in a complex with a ligand, which nearly always has only one. In 189 reactions with no outer waters, ωB97M-V/def2-QZVPPD was 2.9 kJ/mol from the main method on average (4.2% of their free energies' mean size). In 189 reactions with no outer waters, ωB97M-V by Psi4 was 0.9 kJ/mol from the main method on average (1.3% of their free energies' mean size).", "runs": "The runs below include those on rival forms, whose warnings needn't apply to the forms that are used."}, "doubts": ["Some of these results are doubtful; see the notes after them."], "results": [{"model": "with 12 outer waters", "equation": "[RuO₄(OH)]⁻ + H⁺ + e⁻ ⇌ [RuO₄]⁻ + H₂O", "known_error": "Against 76 potentials that were measured, or follow from measured constants, ωB97M-V's values with 12 outer waters were 0.20 V off on average (34% of their mean size), with a mean error of +0.12. The other methods' average misses were: PBE0-D3(BJ) 0.19, r²SCAN-D4 0.31, CCSD(T) 0.08 (on 12). Between like-charged cases that differ only in the ion or the ligand, the 104 changes were off by 35% of their measured mean size, and 96% of the 83 of 0.2 V or more had the right sign. Within one oxidation state, the 46 changes were off by 14% of their measured mean size, and 100% of the 35 of 0.2 V or more had the right sign. The check of ωB97M-V, whose marks were 0.3 V, 50% and 85%, was passed. For the 6 with this case's charges, the mean error was +0.17, with a standard deviation of 0.39. For the 2 with this ion, the mean error was +0.61. For the 47 with only water's ligands, the mean error was +0.14, with a standard deviation of 0.27.", "scatter": "Independent searches of one solute's outer waters scatter by about 6 kJ/mol, which here is a standard deviation of about 0.05 in the value.", "standard potential against the hydrogen electrode, in V": {"ωB97M-V": 2.42, "PBE0-D3(BJ)": 2.33, "r²SCAN-D4": 1.65}, "agreement": "The 3 methods agree in sign, and span 0.77, or 32% of ωB97M-V's value. They share the structures and the model of the water, whose errors aren't in that spread."}, {"model": "with no outer waters", "equation": "[RuO₄(OH)]⁻ + H⁺ + e⁻ ⇌ [RuO₄]⁻ + H₂O", "known_error": "Against 76 potentials that were measured, or follow from measured constants, ωB97M-V's values with no outer waters were 0.47 V off on average (83% of their mean size), with a mean error of +0.43. The other methods' average misses were: PBE0-D3(BJ) 0.36, r²SCAN-D4 0.27, LC-ωPBE-D3(BJ) 0.44, CCSD(T) 0.29 (on 12). Between like-charged cases that differ only in the ion or the ligand, the 104 changes were off by 29% of their measured mean size, and 99% of the 83 of 0.2 V or more had the right sign. Within one oxidation state, the 46 changes were off by 18% of their measured mean size, and 100% of the 35 of 0.2 V or more had the right sign. The check of ωB97M-V, whose marks were 0.3 V, 50% and 85%, was missed. For the 6 with this case's charges, the mean error was +0.29, with a standard deviation of 0.45. For the 2 with this ion, the mean error was +0.80. For the 47 with only water's ligands, the mean error was +0.43, with a standard deviation of 0.37.", "standard potential against the hydrogen electrode, in V": {"ωB97M-V": 2.78, "PBE0-D3(BJ)": 2.58, "r²SCAN-D4": 1.97, "LC-ωPBE-D3(BJ)": 2.88}, "agreement": "The 4 methods agree in sign, and span 0.91, or 33% of ωB97M-V's value. They share the structures and the model of the water, whose errors aren't in that spread.", "in_another_continuum": {"ωB97M-V in C-PCM": 2.8}}], "change_per_unit_of_pH_V": -0.059, "free_energy's_parts_kJ_per_mol, with H₂ as the reductant": {"ωB97M-V energy in a vacuum": -258.6, "ωB97M-V SMD solvation": -8.1, "B3LYP-D4 nuclear motion, with spin and symmetry": -1.2, "total with no outer waters": -268.0, "ωB97M-V change to the model with outer waters": 34.6, "total with 12 outer waters": -233.4}, "species": [{"species": "[RuO₄(OH)]⁻", "spin": "singlet", "coordination_number": 5, "shape": "distorted trigonal bipyramidal", "opposite_each_other": ["O and OH"], "bonds_to_the_centre": [{"donor": "O", "B3LYP-D4_lengths_Å": [1.696, 1.696, 1.699, 1.717], "ωB97M-V_bond_orders": [1.3, 1.3, 1.29, 1.27]}, {"donor": "OH", "B3LYP-D4_lengths_Å": [2.236], "ωB97M-V_bond_orders": [0.26]}], "ωB97M-V_charges_e": {"Ru": 2.05, "O, on average": -0.57, "OH": -0.76}, "most_positive_proton": {"on": "O", "ωB97M-V_charge_e": 0.352, "B3LYP-D4_bond_length_Å": 0.969}, "ωB97M-V_levels_eV": {"highest filled": -9.686, "lowest empty": -2.349}, "ωB97M-V_dipole_D": 4.8, "ωB97M-V_SMD_solvation_energy_kJ_per_mol": -262.2, "B3LYP-D4_zero_point_energy_kJ_per_mol": 64.3, "symmetry_number": 3, "searched": {"relaxations by the learned potential": 528, "constitutions ranked by DFT": 8, "forms that DFT began to relax": 16}, "B3LYP-D4_harmonic_wavenumbers_cm⁻¹": "166 171 228 241 332 334 348 366 408 812 855 890 891 914 3787", "B3LYP-D4_atoms_Å": "Ru 0.000 0.000 0.000; O 1.177 1.144 -0.427; O -1.218 -0.264 -1.151; O 0.511 -1.339 0.913; O -0.868 0.859 1.208; O 1.156 -1.204 -1.487; H 1.141 -0.719 -2.326", "its_clusters_with_outer_waters": [{"hydrogen_bonds_given_to_the_outer_waters": 0, "hydrogen_bonds_taken_from_them": 4, "ωB97M-V_charge_on_them_e": -0.31, "B3LYP-D4_bonds_to_the_centre_Å": {"O": [1.69, 1.691, 1.7, 1.71], "OH": [2.278]}, "ωB97M-V_chemical_potential_less_that_with_no_outer_waters_kJ_per_mol": 0.2}, {"hydrogen_bonds_given_to_the_outer_waters": 0, "hydrogen_bonds_taken_from_them": 5, "ωB97M-V_charge_on_them_e": -0.3, "B3LYP-D4_bonds_to_the_centre_Å": {"O": [1.689, 1.691, 1.694, 1.723], "OH": [2.26]}, "ωB97M-V_chemical_potential_less_that_with_no_outer_waters_kJ_per_mol": -2.4}, {"hydrogen_bonds_given_to_the_outer_waters": 1, "hydrogen_bonds_taken_from_them": 3, "ωB97M-V_charge_on_them_e": -0.24, "B3LYP-D4_bonds_to_the_centre_Å": {"O": [1.688, 1.694, 1.697, 1.709], "OH": [2.289]}, "ωB97M-V_chemical_potential_less_that_with_no_outer_waters_kJ_per_mol": -6.9}], "the_first_cluster's_B3LYP-D4_atoms_Å": "Ru 0.000 0.000 0.000; O 1.336 -0.557 0.872; O 0.347 0.765 -1.468; O -1.391 -0.976 0.031; O -0.512 1.309 0.975; O 0.592 -1.804 -1.258; H 1.482 -1.654 -1.614; O 1.668 -1.369 3.903; H 1.787 -1.605 4.835; H 1.001 -2.020 3.554; O -5.595 3.044 5.386; H -4.959 2.746 4.694; H -5.051 3.521 6.029; O -0.166 -3.115 2.929; H -1.028 -2.654 2.858; H 0.071 -3.365 2.000; O -2.878 0.194 -2.876; H -3.675 -0.039 -3.374; H -2.287 -0.600 -2.951; O 0.542 1.113 3.700; H 0.987 0.228 3.736; H 0.373 1.280 2.756; O -2.562 -1.575 2.567; H -2.144 -1.307 1.728; H -2.330 -0.861 3.210; O -4.712 0.136 1.620; H -4.108 -0.572 1.921; H -4.512 0.878 2.234; O -1.249 -1.975 -3.099; H -0.498 -1.912 -2.420; H -0.813 -1.980 -3.964; O -1.985 0.453 4.354; H -2.041 0.232 5.295; H -1.039 0.722 4.189; O -3.886 2.143 3.395; H -3.448 2.862 2.915; H -3.151 1.596 3.775; O 0.570 -3.837 0.392; H -0.042 -4.482 0.010; H 0.583 -3.063 -0.261; O -3.575 1.565 -0.544; H -3.323 0.994 -1.302; H -3.948 0.966 0.137"}, {"species": "[RuO₄]⁻", "spin": "doublet", "spins_tried": ["doublet"], "ωB97M-V_⟨S²⟩": 0.757, "coordination_number": 4, "shape": "tetrahedral", "bonds_to_the_centre": [{"donor": "O", "B3LYP-D4_lengths_Å": [1.723, 1.723, 1.724, 1.724], "ωB97M-V_bond_orders": [1.24, 1.24, 1.24, 1.24]}], "ωB97M-V_charges_e": {"Ru": 1.95, "O, on average": -0.74}, "ωB97M-V_spin_on_the_centre": 0.53, "ωB97M-V_levels_eV": {"highest filled": -8.654, "lowest empty": -1.601}, "ωB97M-V_dipole_D": 0.01, "ωB97M-V_SMD_solvation_energy_kJ_per_mol": -239.5, "B3LYP-D4_zero_point_energy_kJ_per_mol": 28.2, "B3LYP-D4_symmetric_stretch_of_the_bonds_to_the_centre_cm⁻¹": 905, "symmetry_number": 12, "searched": {"relaxations by the learned potential": 660, "constitutions ranked by DFT": 13, "forms that DFT began to relax": 14}, "B3LYP-D4_harmonic_wavenumbers_cm⁻¹": "193 212 258 307 309 810 862 863 906", "B3LYP-D4_atoms_Å": "Ru 0.000 0.000 0.000; O -1.722 0.058 -0.054; O 0.449 -1.283 1.060; O 0.706 1.450 0.608; O 0.566 -0.225 -1.612", "its_clusters_with_outer_waters": [{"hydrogen_bonds_given_to_the_outer_waters": 0, "hydrogen_bonds_taken_from_them": 5, "ωB97M-V_charge_on_them_e": -0.21, "B3LYP-D4_bonds_to_the_centre_Å": {"O": [1.716, 1.721, 1.725, 1.73]}, "ωB97M-V_chemical_potential_less_that_with_no_outer_waters_kJ_per_mol": 26.3}, {"hydrogen_bonds_given_to_the_outer_waters": 0, "hydrogen_bonds_taken_from_them": 6, "ωB97M-V_charge_on_them_e": -0.25, "B3LYP-D4_bonds_to_the_centre_Å": {"O": [1.718, 1.718, 1.726, 1.727]}, "ωB97M-V_chemical_potential_less_that_with_no_outer_waters_kJ_per_mol": 21.9}, {"hydrogen_bonds_given_to_the_outer_waters": 0, "hydrogen_bonds_taken_from_them": 5, "ωB97M-V_charge_on_them_e": -0.23, "B3LYP-D4_bonds_to_the_centre_Å": {"O": [1.718, 1.72, 1.722, 1.73]}, "ωB97M-V_chemical_potential_less_that_with_no_outer_waters_kJ_per_mol": 19.3}], "the_first_cluster's_B3LYP-D4_atoms_Å": "Ru 0.000 0.000 0.000; O -1.681 -0.409 0.033; O 0.680 -0.286 1.555; O 0.228 1.674 -0.347; O 0.721 -0.958 -1.227; O -0.258 1.426 6.096; H -0.471 0.928 5.277; H -0.739 2.273 5.972; O -1.136 0.293 3.659; H -0.463 0.096 2.976; H -1.527 1.164 3.393; O -1.791 3.733 5.496; H -1.284 4.547 5.356; H -2.045 3.430 4.590; O -5.482 -1.383 -2.302; H -5.926 -1.686 -3.108; H -5.581 -0.398 -2.306; O -2.423 2.646 3.063; H -2.144 3.016 2.195; H -3.301 2.225 2.889; O -3.675 1.576 -0.200; H -3.117 2.372 -0.046; H -3.026 0.842 -0.201; O -1.744 3.449 0.498; H -1.578 4.355 0.197; H -0.983 2.912 0.181; O -2.716 -1.419 -2.458; H -2.452 -0.966 -1.636; H -3.699 -1.478 -2.411; O -4.698 1.235 2.381; H -4.453 1.322 1.431; H -4.339 0.355 2.644; O -3.419 -1.139 3.105; H -2.563 -0.708 3.352; H -3.740 -1.551 3.921; O -0.752 -3.359 -2.069; H -0.099 -2.724 -1.725; H -1.532 -2.789 -2.258; O -5.547 1.358 -2.162; H -4.833 1.502 -1.491; H -5.204 1.746 -2.982"}], "notes_on_the_results": {"doubts": ["[RuO₄(OH)]⁻: In a cluster with outer waters: Its relaxation didn't converge, and ended with a largest force of 0.208 eV/Å."]}, "run_times": ["a search by a learned potential (OrbMol-v2, with a cheap continuum), with single points by B3LYP-D4 in C-PCM water in PySCF, 3 runs (3 to 10 atoms): 18 to 88 s each on 8 vCPUs (AMD EPYC, Intel Xeon).", "relaxation of the likeliest forms by B3LYP-D4 in C-PCM water, in PySCF, 5 runs (3 to 10 atoms): 17 to 276 s each on 4 vCPUs (AMD EPYC, Intel Xeon).", "a search by a learned potential (OrbMol-v2, with a cheap continuum), with single points and forces by B3LYP-D4 in C-PCM water in PySCF, 3 runs (8 to 10 atoms): 59 to 95 s each on 8 vCPUs (AMD EPYC, Intel Xeon).", "a search by a learned potential (OrbMol-v2, with a cheap continuum and a closed-shell stand-in for the centre), with single points and forces by B3LYP-D4 in C-PCM water in PySCF, 4 runs (8 to 10 atoms): 51 to 87 s each on 8 vCPUs (AMD EPYC, Intel Xeon).", "vibrations by B3LYP-D4 in C-PCM water, in PySCF, 4 runs (2 to 7 atoms): 5 to 123 s each on 4 vCPUs (AMD EPYC, Intel Xeon).", "def2-TZVPD single points in PySCF, in four functionals in SMD water, and in ωB97M-V also in C-PCM and a vacuum, 7 runs (2 to 10 atoms): 5 to 373 s each on 4 vCPUs (AMD EPYC, Intel Xeon).", "a search of outer waters by a learned potential (OrbMol-v2, with a cheap continuum), 6 runs (41 to 43 atoms): 453 to 815 s each on 32 vCPUs (AMD EPYC, Intel Xeon).", "relaxation with outer waters by B3LYP-D4 in C-PCM water, in PySCF, 12 runs (41 to 43 atoms): 1,151 to 4,247 s each on 16 vCPUs (AMD EPYC, Intel Xeon).", "a search of outer waters by a learned potential (OrbMol-v2, with a cheap continuum), with a closed-shell stand-in for the centre, 6 runs (41 to 43 atoms): 388 to 1,092 s each on 32 vCPUs (AMD EPYC, Intel Xeon).", "vibrations with outer waters by B3LYP-D4 in C-PCM water, in PySCF, 9 runs (41 to 43 atoms): 1,006 to 2,055 s each on 32 vCPUs (AMD EPYC).", "def2-TZVPD single points in PySCF, in three functionals in SMD water, 6 runs (41 to 43 atoms): 948 to 1,093 s each on 16 vCPUs (AMD EPYC, Intel Xeon).", "relaxation of the likeliest forms by B3LYP-D4 in C-PCM water, in PySCF, 3 runs (8 atoms): 350 to 625 s each on 8 vCPUs (AMD EPYC).", "a search for forms with more bound waters by a learned potential (OrbMol-v2, with a cheap continuum), with single points by B3LYP-D4 in C-PCM water in PySCF (8 atoms): 34 s on 8 vCPUs (AMD EPYC).", "relaxation by B3LYP-D4 in C-PCM water, in PySCF (2 atoms): 17 s on 4 vCPUs (AMD EPYC)."]}